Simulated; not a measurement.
{"reaction": "[Ru(C₃H₂O₄)(H₂O)₄]⁺ + e⁻ ⇌ [Ru(C₃H₂O₄)(H₂O)₄]", "what": "Reduction of Ru(III) with 1 × malonate, at a net charge of +1, to Ru(II), with no proton", "ligand": {"name": "malonate", "as_a_neutral_molecule": "C₃H₄O₄", "SMILES_without_its_movable_protons,_and_with_its_donors_numbered": "[O-:1]C(=[O:2])CC([O-:3])=[O:4]"}, "about": "An equilibrium in water at 25 °C and infinite dilution, of the sort that decides what wet etches, cleans and polishes dissolve and keep in solution. A complex here has one central atom, and is given in its lowest form found, with whatever number of bound waters that has. Ions and ligands are crossed to fill series, so many of these species would really precipitate, polymerise or react further, or form too slowly to be seen, and none of that is considered.", "series": ["Reduction of M(III) with 1 × malonate, at a net charge of +1, to M(II), with no proton", "Reduction of Ru(III) with 1 × L, at a net charge of +1, to Ru(II), with no proton", "Reduction of Ru(III) with n × malonate, at a net charge of +3 − 2n, to Ru(II), with no proton", "Reduction of Ru(III) with 1 × malonate, at a net charge of q, to Ru(II), with no proton"], "method": {"solvent": "There are two models of the water, both inside a continuum. The fuller one gives each solute 12 explicit outer waters, beyond any that are bound to its centre. The other has no outer waters. The continuum has no hydrogen bonds, and hydrates small or highly charged ions too weakly, so without outer waters a reaction that neutralises charge is often too favourable by many powers of ten.", "structures": "The learned potential OrbMol-v2, with a cheap continuum and corrections from DFT, searched the number of bound waters, the donors, the protons' places, the shape and the conformation. The lowest forms were then relaxed in B3LYP-D4 by PySCF, in C-PCM water with SMD's radii, with def2-SVP on H to F, def2-TZVP on heavier atoms (less the main groups' f functions), and diffuse functions on N, chalcogens and halogens. They were ranked by their free energy in ωB97M-V, the main method, less 8 kJ/mol for each bound water, which is our estimate of its gain from outer waters. The lowest was given outer waters, as were any close second and any likely form with one or two more bound waters, which may last only among outer ones. The lowest of those was then taken, by that method and the potential's vibrations, or by DFT's own where those were in doubt. It's used in every method. The model with no outer waters uses the form from which that cluster was begun, which needn't be its own lowest. Except under its clusters, a species is described below as it is with no outer waters.", "outer_waters": "The learned potential searched about 250 arrangements of the outer waters on that form, and B3LYP-D4 relaxed the whole of the likeliest cluster in which the solute keeps its protons and ligands. Its vibrations are from one-sided differences of DFT's forces, less the potential's estimate of their anharmonic error. A solute X has the chemical potential of X(H₂O)₁₂, less that of (H₂O)₁₂ at a twelfth of the liquid's concentration. One minimum so stands for the liquid's many arrangements. Bound waters may come off as it relaxes, which leaves more than 12 outer ones, and those further ones are subtracted at water's own chemical potential. The solute's conformation isn't searched again among the waters, so it may keep an inner hydrogen bond that they would really open. A free ligand, or an ion with only water's ligands, usually has the mean of two or three independent searches. Any CCSD(T) value with outer waters is ωB97M-V's, plus what CCSD(T) changes in the reaction without them, in which each proton is for this counted as H₃O⁺ less H₂O. There is none if a species has another form among the waters.", "free_energies": "All methods share the terms for nuclear motion: a rigid rotor with B3LYP-D4's unscaled harmonic vibrations, from differences of its forces, with Grimme's free-rotor entropy for modes under about 100 cm⁻¹. Small imaginary wavenumbers, which waters' nearly free turns often give, count as real. The terms include the spin's multiplicity and the symmetry number, which for a complex and its clusters is that of its donors on the nearest ideal polyhedron, halved if it's chiral and its ligand isn't. A linear complex has the whole molecule's, if that is larger. Other forms, conformers and orbital degeneracy aren't counted. Solutes are at 1 mol/L, and water is the pure liquid.", "energies": "Final energies are single points by PySCF, in the def2-TZVPD basis with density fitting, in SMD's continuum of water at 25 °C, with SMD18's radii for Br and I and at least 2 Å for each metal. Elements past Kr have def2's scalar-relativistic core potentials, and there is no other relativity, no spin–orbit coupling and no counterpoise correction. The second continuum is C-PCM, with 1.2 times the van der Waals radii (1.32 Å for H, and at least 2.4 Å for metals) and no surface tensions. The values in a vacuum are on the same structures. There most ions with two or more negative charges don't bind their last electrons, which only the basis holds in. Open shells are unrestricted. Several fillings of the centre's open shell were tried where its levels lie close. ", "water": "With outer waters, a water molecule's chemical potential is the step from (H₂O)₁₂ to (H₂O)₁₃, by the means of about 16 searches of each. Without them, it's that of one molecule in the continuum, at 55.34 mol/L.", "protons": "With outer waters, the proton's chemical potential is calculated, as the step from (H₂O)₁₂ to H⁺(H₂O)₁₂. Without them it isn't calculated: its hydration free energy is −1112.5 kJ/mol, which Tissandier and colleagues derived from measurements (as given by Kelly, Cramer and Truhlar, J. Phys. Chem. B 111, 408).", "electrons": "The electron is at the standard hydrogen electrode, with H₂ gas at 1 bar calculated in the same method.", "properties": "Charges, spins and Wiberg's bond orders are of ωB97M-V's orbitals in SMD, in intrinsic atomic orbitals that are built on the free atoms' Hartree–Fock orbitals. The frontier levels are that calculation's too, where the lowest empty one is often a diffuse state, and the dipole is about the centre of mass.", "tests": "Of 464 species that were searched again with twice the starts, 13 came out over 14 kJ/mol lower with outer waters, which is 2.5 powers of ten in a constant, and 13 as much higher. The largest fall was 25 kJ/mol. Of 925 searches of outer waters on ions that had several, 1 ended over 25 kJ/mol above their middle one, or the lower of two. Such a stray is left out, but wouldn't be noticed in a complex with a ligand, which nearly always has only one. In 189 reactions with no outer waters, ωB97M-V/def2-QZVPPD was 2.9 kJ/mol from the main method on average (4.2% of their free energies' mean size). In 189 reactions with no outer waters, ωB97M-V by Psi4 was 0.9 kJ/mol from the main method on average (1.3% of their free energies' mean size).", "runs": "The runs below include those on rival forms, whose warnings needn't apply to the forms that are used."}, "results": [{"model": "with 12 outer waters", "equation": "[Ru(C₃H₂O₄)(H₂O)₄]⁺ + e⁻ ⇌ [Ru(C₃H₂O₄)(H₂O)₄]", "known_error": "Against 76 potentials that were measured, or follow from measured constants, ωB97M-V's values with 12 outer waters were 0.20 V off on average (34% of their mean size), with a mean error of +0.12. The other methods' average misses were: PBE0-D3(BJ) 0.19, r²SCAN-D4 0.31, CCSD(T) 0.08 (on 12). Between like-charged cases that differ only in the ion or the ligand, the 104 changes were off by 35% of their measured mean size, and 96% of the 83 of 0.2 V or more had the right sign. Within one oxidation state, the 46 changes were off by 14% of their measured mean size, and 100% of the 35 of 0.2 V or more had the right sign. The check of ωB97M-V, whose marks were 0.3 V, 50% and 85%, was passed. For the 4 with this case's charges, the mean error was +0.19. For the 5 with this ion, the mean error was +0.05, with a standard deviation of 0.07. Too few have this ligand to give an error for those.", "scatter": "Independent searches of one solute's outer waters scatter by about 6 kJ/mol, which here is a standard deviation of about 0.08 in the value.", "standard potential against the hydrogen electrode, in V": {"ωB97M-V": 0.04, "PBE0-D3(BJ)": -0.14, "r²SCAN-D4": -0.47}, "agreement": "The 3 methods differ in sign, and span 0.51. They share the structures and the model of the water, whose errors aren't in that spread."}, {"model": "with no outer waters", "equation": "[Ru(C₃H₂O₄)(H₂O)₄]⁺ + e⁻ ⇌ [Ru(C₃H₂O₄)(H₂O)₄]", "known_error": "Against 76 potentials that were measured, or follow from measured constants, ωB97M-V's values with no outer waters were 0.47 V off on average (83% of their mean size), with a mean error of +0.43. The other methods' average misses were: PBE0-D3(BJ) 0.36, r²SCAN-D4 0.27, LC-ωPBE-D3(BJ) 0.44, CCSD(T) 0.29 (on 12). Between like-charged cases that differ only in the ion or the ligand, the 104 changes were off by 29% of their measured mean size, and 99% of the 83 of 0.2 V or more had the right sign. Within one oxidation state, the 46 changes were off by 18% of their measured mean size, and 100% of the 35 of 0.2 V or more had the right sign. The check of ωB97M-V, whose marks were 0.3 V, 50% and 85%, was missed. For the 4 with this case's charges, the mean error was +0.48. For the 5 with this ion, the mean error was +0.47, with a standard deviation of 0.24. Too few have this ligand to give an error for those.", "standard potential against the hydrogen electrode, in V": {"ωB97M-V": 0.45, "PBE0-D3(BJ)": 0.09, "r²SCAN-D4": -0.19, "LC-ωPBE-D3(BJ)": 0.14}, "agreement": "The 4 methods differ in sign, and span 0.64, or 142% of ωB97M-V's value. They share the structures and the model of the water, whose errors aren't in that spread.", "in_another_continuum": {"ωB97M-V in C-PCM": 0.66}}], "free_energy's_parts_kJ_per_mol, with H₂ as the reductant": {"ωB97M-V energy in a vacuum": 826.5, "ωB97M-V SMD solvation": 268.0, "the protons' cited hydration": -1112.5, "B3LYP-D4 nuclear motion, with spin and symmetry": -25.2, "total with no outer waters": -43.2, "ωB97M-V change to the model with outer waters": 39.0, "total with 12 outer waters": -4.2}, "species": [{"species": "[Ru(C₃H₂O₄)(H₂O)₄]⁺", "spin": "doublet", "spins_tried": ["doublet"], "ωB97M-V_⟨S²⟩": 0.753, "coordination_number": 6, "shape": "octahedral", "opposite_each_other": ["H₂O and H₂O", "H₂O and carboxyl O of C₃H₂O₄", "H₂O and carboxyl O of C₃H₂O₄"], "bonds_to_the_centre": [{"donor": "carboxyl O of C₃H₂O₄", "B3LYP-D4_lengths_Å": [1.97, 2.023], "ωB97M-V_bond_orders": [0.55, 0.45]}, {"donor": "H₂O", "B3LYP-D4_lengths_Å": [2.045, 2.053, 2.083, 2.125], "ωB97M-V_bond_orders": [0.38, 0.38, 0.32, 0.29]}], "ωB97M-V_charges_e": {"Ru": 1.39, "C₃H₂O₄": -1.29, "H₂O, on average": 0.22}, "ωB97M-V_spin_on_the_centre": 0.92, "most_positive_proton": {"on": "O", "ωB97M-V_charge_e": 0.453, "B3LYP-D4_bond_length_Å": 0.974}, "ωB97M-V_levels_eV": {"highest filled": -9.666, "lowest empty": -1.227}, "ωB97M-V_dipole_D": 25.05, "ωB97M-V_SMD_solvation_energy_kJ_per_mol": -530.4, "B3LYP-D4_zero_point_energy_kJ_per_mol": 414.6, "symmetry_number": 2, "searched": {"relaxations by the learned potential": 880, "constitutions ranked by DFT": 72, "forms that DFT began to relax": 22}, "other_forms": [{"form": "[Ru(C₃H₃O₄)(OH)(H₂O)₄]⁺", "spin": "doublet", "shape": "octahedral", "donors": {"carboxyl O of C₃H₃O₄": 1, "H₂O": 4, "OH": 1}, "the_ligands'_movable_protons_are_on": {"carboxyl O": 1}, "free_energy_above_it_with_no_outer_waters_kJ_per_mol": {"ωB97M-V": 10.4, "PBE0-D3(BJ)": 10.6, "r²SCAN-D4": 6.2, "LC-ωPBE-D3(BJ)": 17.7}}], "B3LYP-D4_harmonic_wavenumbers_cm⁻¹": "56 69 100 116 130 138 146 166 171 179 189 201 213 236 261 284 338 362 390 400 426 437 468 474 484 524 532 579 582 647 741 756 760 770 813 833 948 968 982 1172 1293 1306 1385 1410 1590 1594 1598 1607 1638 1674 3056 3167 3696 3700 3711 3719 3776 3777 3789 3790", "B3LYP-D4_atoms_Å": "Ru 0.000 0.000 0.000; O -0.284 1.929 -0.538; C -0.503 2.340 -1.747; O -0.772 3.521 -1.990; C -0.365 1.344 -2.896; C -1.036 -0.011 -2.743; O -0.837 -0.695 -1.642; O -1.711 -0.482 -3.655; H -0.718 1.812 -3.821; H 0.716 1.147 -3.009; O 0.814 0.668 1.797; O 0.228 -1.997 0.692; O 1.864 -0.015 -0.841; O -1.864 0.028 0.862; H 1.383 1.457 1.753; H 2.199 0.839 -1.170; H -1.937 -0.349 1.756; H 1.121 -2.217 1.009; H 2.576 -0.424 -0.317; H -2.306 0.897 0.876; H 1.272 0.015 2.355; H 0.020 -2.664 0.014", "forms_compared_with_outer_waters": {"about": "Each is from its own search, and as DFT left it. Their free energies are by ωB97M-V and the learned potential's vibrations, and are unsure by about 10 kJ/mol. ", "forms": [{"form": "[Ru(C₃H₂O₄)(H₂O)₄]⁺", "spin": "doublet", "shape": "octahedral", "donors": {"carboxyl O of C₃H₂O₄": 2, "H₂O": 4}, "free_energy_kJ_per_mol": 0}, {"form": "[Ru(C₃H₃O₄)(OH)(H₂O)₄]⁺", "spin": "doublet", "shape": "octahedral", "donors": {"carboxyl O of C₃H₃O₄": 1, "H₂O": 4, "OH": 1}, "the_ligands'_movable_protons_are_on": {"carboxyl O": 1}, "free_energy_kJ_per_mol": 40}]}, "its_clusters_with_outer_waters": [{"hydrogen_bonds_given_to_the_outer_waters": 8, "hydrogen_bonds_taken_from_them": 4, "ωB97M-V_charge_on_them_e": 0.52, "B3LYP-D4_bonds_to_the_centre_Å": {"carboxyl O of C₃H₂O₄": [1.991, 2.029], "H₂O": [2.039, 2.042, 2.069, 2.132]}, "ωB97M-V_chemical_potential_less_that_with_no_outer_waters_kJ_per_mol": -76.7}], "the_first_cluster's_B3LYP-D4_atoms_Å": "Ru 0.000 0.000 0.000; O -0.153 2.012 -0.213; C -0.327 2.648 -1.309; O -0.519 3.881 -1.312; C -0.241 1.898 -2.631; C -0.947 0.555 -2.735; O -0.815 -0.321 -1.788; O -1.593 0.281 -3.756; H -0.582 2.545 -3.445; H 0.833 1.691 -2.794; O 0.837 0.329 1.863; O 0.079 -2.107 0.314; O 1.873 -0.012 -0.812; O -1.854 0.072 0.845; H 1.137 1.283 1.991; H 2.403 0.818 -0.585; H -2.038 -0.720 1.429; H 1.013 -2.423 0.261; H 2.394 -0.814 -0.551; H -2.006 0.910 1.382; H 1.608 -0.257 2.123; H -0.441 -2.618 -0.377; O -0.540 -0.558 4.159; H -0.936 0.115 4.733; H -0.143 -0.075 3.401; O 3.078 2.216 -0.167; H 2.636 2.496 0.673; H 4.021 2.145 0.045; O 2.836 -1.234 2.671; H 2.445 -1.672 3.476; H 3.615 -0.746 2.979; O -2.219 -2.420 -3.760; H -2.049 -1.445 -3.764; H -3.176 -2.510 -3.883; O -1.408 -3.496 -1.374; H -1.689 -3.095 -2.237; H -1.034 -4.361 -1.603; O 1.641 2.814 2.096; H 2.051 3.068 2.958; H 0.899 3.441 1.928; O -1.928 -2.132 2.338; H -1.156 -2.411 1.806; H -1.530 -1.693 3.122; O -0.572 4.355 1.427; H -0.744 5.279 1.664; H -0.569 4.312 0.437; O -2.208 2.267 2.278; H -1.641 3.024 1.991; H -1.940 2.087 3.193; O 1.548 -2.232 4.809; H 0.742 -1.674 4.689; H 1.242 -3.147 4.709; O 2.785 3.468 4.500; H 2.622 2.790 5.175; H 3.752 3.535 4.451; O 2.781 -2.318 0.211; H 3.431 -2.989 -0.045; H 2.970 -2.061 1.147"}, {"species": "[Ru(C₃H₂O₄)(H₂O)₄]", "spin": "singlet", "spins_tried": ["singlet"], "coordination_number": 6, "shape": "octahedral", "opposite_each_other": ["H₂O and H₂O", "H₂O and carboxyl O of C₃H₂O₄", "H₂O and carboxyl O of C₃H₂O₄"], "bonds_to_the_centre": [{"donor": "carboxyl O of C₃H₂O₄", "B3LYP-D4_lengths_Å": [2.069, 2.07], "ωB97M-V_bond_orders": [0.37, 0.37]}, {"donor": "H₂O", "B3LYP-D4_lengths_Å": [2.143, 2.15, 2.174, 2.175], "ωB97M-V_bond_orders": [0.28, 0.28, 0.25, 0.25]}], "ωB97M-V_charges_e": {"Ru": 0.9, "C₃H₂O₄": -1.52, "H₂O, on average": 0.16}, "most_positive_proton": {"on": "O", "ωB97M-V_charge_e": 0.433, "B3LYP-D4_bond_length_Å": 0.972}, "ωB97M-V_levels_eV": {"highest filled": -7.689, "lowest empty": 0.554}, "ωB97M-V_dipole_D": 20.24, "ωB97M-V_SMD_solvation_energy_kJ_per_mol": -262.4, "B3LYP-D4_zero_point_energy_kJ_per_mol": 408.7, "symmetry_number": 2, "searched": {"relaxations by the learned potential": 660, "constitutions ranked by DFT": 56, "forms that DFT began to relax": 9}, "other_forms": [{"form": "[Ru(C₃H₂O₄)(H₂O)₅]", "spin": "singlet", "shape": "octahedral", "donors": {"carboxyl O of C₃H₂O₄": 1, "H₂O": 5}, "free_energy_above_it_with_no_outer_waters_kJ_per_mol": {"ωB97M-V": 18.9, "PBE0-D3(BJ)": 17.4, "r²SCAN-D4": 15.8, "LC-ωPBE-D3(BJ)": 22.0}}], "B3LYP-D4_harmonic_wavenumbers_cm⁻¹": "52 61 65 73 85 97 112 117 122 124 146 163 188 211 230 262 309 333 354 356 373 384 449 469 532 544 556 565 580 648 651 656 675 693 742 828 949 967 974 1168 1294 1361 1420 1431 1588 1592 1595 1595 1604 1619 3068 3158 3721 3735 3737 3738 3792 3804 3807 3809", "B3LYP-D4_atoms_Å": "Ru 0.000 0.000 0.000; O 1.172 -1.447 0.903; C 2.237 -1.201 1.575; O 2.990 -2.107 1.988; C 2.568 0.250 1.924; C 2.594 1.263 0.777; O 1.579 1.336 -0.005; O 3.583 2.015 0.660; H 1.787 0.589 2.626; H 3.527 0.282 2.450; O -1.669 -1.394 -0.047; O -1.237 1.483 -1.000; O -0.759 0.727 1.875; O 0.707 -0.775 -1.868; H -1.697 0.978 1.825; H 1.335 -1.505 -1.728; H -1.568 1.199 -1.867; H -1.909 -1.683 -0.943; H -0.753 2.307 -1.176; H -0.303 1.526 2.188; H 1.202 -0.118 -2.387; H -1.473 -2.215 0.435", "forms_compared_with_outer_waters": {"about": "Each is from its own search, and as DFT left it. Their free energies are by ωB97M-V and the learned potential's vibrations, and are unsure by about 10 kJ/mol. ", "forms": [{"form": "[Ru(C₃H₂O₄)(H₂O)₄]", "spin": "singlet", "shape": "octahedral", "donors": {"carboxyl O of C₃H₂O₄": 2, "H₂O": 4}, "free_energy_kJ_per_mol": 0}, {"form": "[Ru(C₃H₂O₄)(H₂O)₅]", "spin": "singlet", "shape": "octahedral", "donors": {"carboxyl O of C₃H₂O₄": 1, "H₂O": 5}, "free_energy_kJ_per_mol": 14}]}, "its_clusters_with_outer_waters": [{"hydrogen_bonds_given_to_the_outer_waters": 8, "hydrogen_bonds_taken_from_them": 8, "ωB97M-V_charge_on_them_e": 0.08, "B3LYP-D4_bonds_to_the_centre_Å": {"carboxyl O of C₃H₂O₄": [2.075, 2.084], "H₂O": [2.144, 2.16, 2.164, 2.185]}, "ωB97M-V_chemical_potential_less_that_with_no_outer_waters_kJ_per_mol": -44.7}], "the_first_cluster's_B3LYP-D4_atoms_Å": "Ru 0.000 0.000 0.000; O 1.120 -1.296 1.187; C 2.065 -0.943 1.974; O 2.812 -1.779 2.532; C 2.260 0.539 2.278; C 2.381 1.476 1.084; O 1.543 1.381 0.131; O 3.281 2.354 1.081; H 1.365 0.867 2.834; H 3.129 0.664 2.932; O -1.611 -1.460 -0.216; O -1.136 1.411 -1.184; O -1.010 0.785 1.721; O 0.983 -0.825 -1.738; H -1.964 0.795 1.496; H 1.698 -1.485 -1.518; H -1.241 1.211 -2.150; H -1.661 -1.729 -1.163; H -0.746 2.317 -1.118; H -0.771 1.748 1.855; H 1.430 -0.077 -2.208; H -1.361 -2.281 0.276; O -2.624 4.590 3.065; H -3.435 4.139 2.782; H -2.755 5.513 2.799; O 2.709 -4.088 1.062; H 1.780 -4.369 1.080; H 2.733 -3.305 1.672; O -0.386 3.358 1.961; H -1.169 3.835 2.317; H -0.315 3.630 1.018; O -1.218 -1.832 -2.912; H -0.300 -1.593 -2.629; H -1.149 -2.662 -3.406; O -0.400 -3.499 1.141; H -0.738 -3.715 2.023; H 0.265 -2.779 1.284; O 2.934 -2.582 -1.234; H 2.845 -3.165 -0.437; H 3.082 -3.186 -1.977; O 5.176 2.600 3.050; H 4.492 2.508 2.343; H 5.724 3.346 2.767; O -0.083 3.893 -0.758; H -0.511 4.675 -1.136; H 0.895 4.061 -0.815; O 2.136 1.502 -2.539; H 1.504 2.070 -3.006; H 1.995 1.701 -1.585; O -3.444 0.646 0.263; H -3.126 -0.273 0.156; H -2.834 1.131 -0.331; O -1.509 0.750 -3.780; H -2.404 0.983 -4.070; H -1.525 -0.226 -3.643; O 2.609 4.314 -0.717; H 3.011 4.086 -1.569; H 2.909 3.600 -0.098"}], "run_times": ["a search by a learned potential (OrbMol-v2, with a cheap continuum), with single points by B3LYP-D4 in C-PCM water in PySCF, 3 runs (25 atoms): 330 to 1,448 s each on 16 vCPUs (AMD EPYC, Intel Xeon).", "relaxation of the likeliest forms by B3LYP-D4 in C-PCM water, in PySCF, 3 runs (25 atoms): 1,233 to 9,097 s each on 16 vCPUs (AMD EPYC).", "a search by a learned potential (OrbMol-v2, with a cheap continuum), with single points and forces by B3LYP-D4 in C-PCM water in PySCF, 4 runs (25 to 28 atoms): 556 to 1,009 s each on 16 vCPUs (AMD EPYC).", "a search by a learned potential (OrbMol-v2, with a cheap continuum), with single points by B3LYP-D4 in C-PCM water in PySCF (3 atoms): 18 s on 8 vCPUs (AMD EPYC).", "relaxation of the likeliest forms by B3LYP-D4 in C-PCM water, in PySCF (3 atoms): 17 s on 4 vCPUs (AMD EPYC).", "vibrations by B3LYP-D4 in C-PCM water, in PySCF, 2 runs (2 to 3 atoms): 5 to 7 s each on 4 vCPUs (AMD EPYC).", "def2-TZVPD single points in PySCF, in four functionals in SMD water, and in ωB97M-V also in C-PCM and a vacuum, 14 runs (2 to 25 atoms): 5 to 2,177 s each on 4 vCPUs (AMD EPYC, Intel Xeon).", "vibrations by B3LYP-D4 in C-PCM water, in PySCF, 4 runs (22 to 25 atoms): 578 to 1,257 s each on 16 vCPUs (AMD EPYC).", "a search of outer waters by a learned potential (OrbMol-v2, with a cheap continuum), 4 runs (58 to 61 atoms): 724 to 1,464 s each on 32 vCPUs (AMD EPYC, Intel Xeon).", "relaxation with outer waters by B3LYP-D4 in C-PCM water, in PySCF, 3 runs (58 to 61 atoms): 740 to 1,853 s each on 32 vCPUs (AMD EPYC).", "def2-TZVPD single points in PySCF, in three functionals in SMD water, 4 runs (58 to 61 atoms): 1,188 to 1,461 s each on 32 vCPUs (AMD EPYC).", "vibrations with outer waters by B3LYP-D4 in C-PCM water, in PySCF, 7 runs (58 atoms): 1,810 to 2,298 s each on 32 vCPUs (AMD EPYC).", "relaxation of the likeliest forms by B3LYP-D4 in C-PCM water, in PySCF (25 atoms): 1,165 s on 8 vCPUs (AMD EPYC).", "relaxation with outer waters by B3LYP-D4 in C-PCM water, in PySCF (58 atoms): 892 s on 16 vCPUs (AMD EPYC).", "relaxation by B3LYP-D4 in C-PCM water, in PySCF (2 atoms): 17 s on 4 vCPUs (AMD EPYC)."]}